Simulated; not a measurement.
{"material": "amorphous Si₆₅Zn₃₅ oxide", "family": "optical oxide films and glasses", "design": {"base": "Si", "second": "Zn", "second_percent": 35, "third": null, "third_percent": 0, "fourth": null, "fourth_percent": 0}, "nominal_atomic_percent": {"O": 62.26, "Si": 24.53, "Zn": 13.21}, "method": "One cell of this glass, which learned potentials quenched from the melt and DFT then relaxed. One cell's values scatter about the glass's. Springs kept the hot anions from pairing. So fast a quench leaves more disorder than a real glass has, and the composition may really crystallise or unmix. VASP then calculated the cells in r²SCAN+rVV10 at one k-point, without spin. A cell counts as relaxed if no force is over 0.15 eV/Å. A learned potential proposes how the ions follow a strain or a field, and directions in which it slides are pinned. That can leave one cell's modulus a fifth too high. The moduli are Voigt's averages, an upper bound. Neighbours are counted within 1.32 times the cation's usual distance to its three nearest anions, and their means are over the cations. The mean bond length averages each kind of bond's median. The formation energy is from the elements' crystals and molecules, whose runs had their own cutoff and k-meshes, with no correction. The electrons' responses are plain r²SCAN's. The spectrum is of independent electrons on a finer mesh, with the empty bands raised by HSE06's shift. Tauc's line is fitted where α is 30,000 to 200,000 per cm, and no gap is given where it ends well below the cells' lowest transitions. The index is at 633 nm, from ε∞ in a finite field, with that spectrum's dispersion.", "check_against_measurements": {"summary": "Against measurements on dense films and bulk glasses of oxides and oxynitrides, this method's mean error, and its root-mean-square error in a change, were: density 1% low and 5% (45 cases); Young's modulus 18% low and 21% (29 cases); index 1% high and 3% (34 cases); dielectric constant κ 3% low and 37% (76 cases); Tauc gap 13% low and 23% (31 cases, and 1 with no value). Over amorphous materials of all sorts, they were 1% high and 2% for 50 bond lengths, and 1% high and 13% for 53 coordination numbers. No formation energy or thermal conductivity was compared.", "properties": {"density": {"bar": "met", "least_change_taken_as_resolved": "12%"}, "Young's modulus": {"bar": "missed, with an error in a change of 21% (23% among films), against a bar of 11% and 64% for predicting no change", "least_change_taken_as_resolved": "26%"}, "refractive index": {"bar": "missed, with an error in a change of 4.1% among films, against a bar of 3.5% and 19% for predicting no change", "least_change_taken_as_resolved": "7%"}, "dielectric constant κ": {"bar": "missed, with an error in a change of 37% (45% among films), against a bar of 15% and 90% for predicting no change", "least_change_taken_as_resolved": "57%"}, "Tauc gap": {"bar": "missed, with an error in a change of 23%, against a bar of 9% and 39% for predicting no change", "least_change_taken_as_resolved": "26%"}, "mean bond length": {"bar": "missed, with an error in a change of 2.7% among films, against a bar of 2% and 22% for predicting no change", "least_change_taken_as_resolved": "4%"}, "mean coordination number": {"bar": "missed, with an error in a change of 13% (15% among films), against a bar of 10% and 69% for predicting no change", "least_change_taken_as_resolved": "17%"}}}, "atoms_in_the_cell": {"O": 61, "Si": 24, "Zn": 13}, "density_g_per_cm3": 3.101, "youngs_modulus_gpa": 59.386, "mean_coordination": 4.027, "mean_bond_length_angstrom": 1.748, "formation_energy_ev_per_atom": -2.592, "static_dielectric_constant": 6.65, "refractive_index": 1.585, "tauc_gap_ev": 4.579, "bulk_modulus_gpa": 30.504, "shear_modulus_gpa": 25.259, "electronic_dielectric_constant": 2.477, "hse06_gap_between_levels_at_gamma_ev": 5.051, "failures": [], "structure_from_the_learned_potential": {"cubic_cell_side_angstrom": 11.13, "positions_angstrom": {"O": [[6.94, 3.279, 9.463], [10.55, 10.513, 8.239], [0.265, 4.369, 2.502], [4.254, 10.709, 7.63], [0.785, 6.971, 0.588], [2.708, 0.909, 10.662], [2.686, 3.231, 2.808], [6.135, 7.99, 1.273], [5.163, 5.573, 1.622], [7.377, 10.6, 4.186], [5.098, 9.502, 4.851], [0.742, 0.25, 1.109], [8.247, 7.34, 4.172], [7.145, 1.536, 0.234], [7.33, 8.854, 6.15], [4.636, 4.186, 5.389], [2.731, 8.52, 5.148], [2.534, 3.395, 6.747], [4.885, 2.241, 7.285], [0.109, 8.846, 10.049], [4.837, 6.865, 5.435], [0.249, 2.667, 4.938], [2.913, 5.935, 7.312], [10.541, 1.807, 7.34], [0.563, 8.115, 7.53], [0.886, 9.403, 2.856], [4.278, 9.946, 10.073], [3.667, 1.748, 5.04], [6.656, 5.337, 6.603], [2.897, 9.927, 1.111], [0.215, 1.294, 9.827], [2.393, 6.388, 9.754], [0.489, 4.867, 7.854], [7.503, 5.829, 10.605], [1.288, 5.51, 5.451], [2.521, 0.268, 3.209], [8.684, 4.995, 8.352], [9.556, 8.083, 0.868], [9.608, 9.403, 4.958], [3.912, 8.064, 8.308], [1.154, 2.777, 0.625], [4.865, 0.479, 0.965], [9.593, 4.116, 10.795], [5.016, 3.167, 0.42], [5.687, 2.16, 2.639], [2.026, 9.946, 8.641], [6.234, 0.787, 8.982], [8.787, 1.226, 9.256], [6.34, 0.221, 6.377], [9.131, 4.874, 4.673], [9.349, 7.141, 6.542], [2.396, 5.021, 0.966], [6.567, 5.341, 4.032], [4.892, 5.613, 9.171], [9.539, 10.942, 2.756], [0.864, 0.305, 5.59], [8.479, 5.631, 2.19], [4.209, 7.693, 3.087], [9.381, 0.896, 5.199], [3.538, 7.36, 0.668], [9.946, 6.585, 9.876]], "Si": [[1.734, 4.805, 6.885], [5.415, 0.717, 7.604], [3.627, 6.49, 8.697], [8.866, 5.23, 9.923], [8.682, 8.172, 5.518], [3.715, 10.888, 0.1], [5.759, 1.86, 1.016], [4.83, 7.178, 1.666], [4.238, 8.136, 4.616], [8.997, 10.792, 4.226], [1.743, 10.514, 2.063], [0.521, 9.367, 8.562], [8.118, 5.771, 3.745], [10.668, 7.622, 10.914], [5.645, 5.457, 5.366], [7.326, 1.758, 9.74], [1.189, 1.322, 11.081], [3.955, 2.896, 6.12], [1.614, 3.837, 1.747], [3.611, 9.627, 8.643], [6.508, 10.059, 5.431], [10.81, 1.389, 5.794], [2.291, 6.457, 0.235], [10.267, 0.943, 8.682]], "Zn": [[10.181, 9.379, 2.083], [1.735, 7.315, 6.207], [7.741, 7.106, 0.976], [11.056, 4.517, 4.452], [10.607, 6.472, 7.941], [4.349, 1.037, 3.362], [1.877, 1.904, 4.256], [9.854, 4.535, 1.418], [1.484, 9.945, 4.695], [8.632, 5.275, 6.501], [5.795, 4.849, 10.933], [6.429, 4.646, 8.325], [4.482, 3.905, 2.266]]}}, "structure_relaxed_by_dft": {"cubic_cell_side_angstrom": 11.022, "positions_angstrom": {"O": [[6.801, 3.263, 9.48], [10.455, 10.482, 8.126], [0.25, 4.416, 2.459], [4.233, 10.646, 7.544], [0.738, 6.916, 0.594], [2.746, 0.845, 10.71], [2.65, 3.311, 2.872], [6.022, 7.909, 1.292], [5.082, 5.449, 1.658], [7.373, 10.543, 4.062], [5.029, 9.549, 4.606], [0.695, 10.981, 1.004], [8.316, 7.351, 4.048], [7.105, 1.455, 0.3], [7.208, 8.769, 5.99], [4.571, 4.196, 5.231], [2.684, 8.57, 5.114], [2.525, 3.346, 6.641], [4.908, 2.293, 7.184], [0.065, 8.75, 9.893], [4.774, 6.924, 5.379], [0.284, 2.708, 4.876], [2.934, 5.861, 7.2], [10.489, 1.929, 7.318], [0.567, 8.104, 7.373], [0.827, 9.172, 2.861], [4.314, 9.833, 9.988], [3.68, 1.688, 4.967], [6.531, 5.337, 6.561], [2.915, 9.659, 1.144], [0.296, 1.296, 9.747], [2.266, 6.387, 9.57], [0.476, 4.825, 7.727], [7.398, 5.742, 10.476], [1.324, 5.497, 5.345], [2.462, 0.232, 3.116], [8.57, 4.842, 8.241], [9.396, 8.075, 0.808], [9.572, 9.41, 4.998], [3.903, 7.997, 8.197], [1.063, 2.541, 0.872], [4.893, 0.315, 1.112], [9.479, 3.987, 10.664], [4.935, 3.012, 0.533], [5.677, 2.035, 2.756], [2.029, 9.877, 8.606], [6.219, 0.782, 8.882], [8.736, 1.276, 9.212], [6.294, 0.26, 6.25], [9.031, 4.851, 4.612], [9.221, 7.096, 6.504], [2.282, 4.843, 0.754], [6.506, 5.441, 3.989], [4.795, 5.532, 9.147], [9.635, 10.99, 2.812], [0.848, 0.352, 5.574], [8.384, 5.585, 2.115], [4.039, 7.601, 3.027], [9.261, 1.004, 5.236], [3.49, 7.178, 0.595], [9.836, 6.475, 9.758]], "Si": [[1.734, 4.755, 6.772], [5.4, 0.755, 7.503], [3.58, 6.436, 8.606], [8.758, 5.12, 9.804], [8.63, 8.141, 5.45], [3.742, 10.674, 0.195], [5.734, 1.744, 1.135], [4.734, 7.05, 1.65], [4.142, 8.151, 4.516], [8.977, 10.793, 4.231], [1.726, 10.245, 2.058], [0.522, 9.322, 8.445], [8.066, 5.783, 3.668], [10.521, 7.551, 10.786], [5.555, 5.497, 5.303], [7.263, 1.747, 9.709], [1.19, 1.188, 0.03], [3.948, 2.88, 5.998], [1.581, 3.785, 1.753], [3.613, 9.554, 8.562], [6.453, 10.014, 5.275], [10.726, 1.481, 5.777], [2.201, 6.34, 0.164], [10.208, 1.012, 8.618]], "Zn": [[10.036, 9.436, 1.94], [1.786, 7.264, 6.122], [7.627, 7.062, 0.903], [10.955, 4.544, 4.381], [10.531, 6.45, 7.836], [4.397, 0.725, 3.429], [1.888, 1.868, 4.156], [9.727, 4.427, 1.389], [1.206, 9.809, 4.681], [8.51, 5.207, 6.424], [5.699, 4.687, 10.874], [6.337, 4.608, 8.27], [4.501, 3.778, 2.423]]}}, "run_times": ["melt and quench on the learned potential PET-MAD-S 1.6 (with VASP's single points, to correct its pressure), 6 runs (98 to 101 atoms): 3,765 to 8,318 s each on 4 vCPUs (AMD EPYC, Intel Xeon).", "r²SCAN+rVV10 relaxation in VASP, 6 runs (98 to 101 atoms): 689 to 4,106 s each on 16 vCPUs (AMD EPYC, Intel Xeon).", "r²SCAN response to a field in VASP, 4 runs (98 to 101 atoms): 1,002 to 2,077 s each on 16 vCPUs (AMD EPYC, Intel Xeon).", "r²SCAN+rVV10 force constants in VASP, 4 runs (98 to 101 atoms): 1,300 to 1,923 s each on 16 vCPUs (AMD EPYC).", "r²SCAN+rVV10 elastic constants in VASP, 6 runs (98 to 101 atoms): 1,594 to 3,095 s each on 16 vCPUs (AMD EPYC, Intel Xeon).", "HSE06 levels in VASP, 4 runs (98 to 101 atoms): 125 to 231 s each on 16 vCPUs (AMD EPYC, Intel Xeon).", "r²SCAN optical spectrum in VASP, 4 runs (98 to 101 atoms): 393 to 773 s each on 16 vCPUs (AMD EPYC, Intel Xeon).", "r²SCAN response to a field in VASP (again, by damped steps, as the Born charges had missed their sum rule), 2 runs (98 atoms): 1,152 to 1,429 s each on 16 vCPUs (Intel Xeon)."]}